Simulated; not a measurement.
{"formula": "Ga27As25N2", "space_group": "R3m", "property": "relaxed structure and formation energy", "method": {"name": "r²SCAN", "program": "dft", "known_error": "On compounds other than oxides and halides in our tests, it missed measured formation enthalpies by 0.06 eV per atom and volumes by 1.6% on average. Its competing phases and elements may have used any of our builds. Put on one zero, their energies agreed within 0.13 meV per atom in nine of ten, but about one magnetic run in fifty ended in another state."}, "notes": ["A learned potential took the relaxation's first steps, and DFT finished it. No distortion of lower symmetry was looked for, except any that an order of spins or orbitals brings, so the crystal may be unstable against one.", "The hull is built from a list of measured and predicted phases of these elements, in the same method. Most of those were relaxed by a learned potential and then loosely by DFT, which in a few left the potential's cell as it was.", "A label such as Ga1 counts that element's sites, in the structure's order.", "The formation energy is relative to α-Ga, black As (not its usual form) and N₂ molecules.", "Our list of phases has no other structure of this formula, so none was compared."], "caution": "Some of these results are doubtful; see the notes after them.", "values": {"formation_energy_eV_per_atom": -0.406, "energy_above_hull_meV_per_atom": 63, "cohesive_energy_eV_per_atom": 3.33, "band_gap_eV": 0.0, "states_at_fermi_level_per_eV_per_atom": 0.003, "unenhanced_sommerfeld_coefficient_mJ_per_K2_per_mol_of_atoms": 0.006, "density_g_per_cm3": 5.36, "volume_Å3_per_atom": 21.73, "magnetic_order": "none", "dimensions_of_bonding": 3, "is_polar": true, "nearest_neighbours_Å": {"Ga–N": 2.06, "Ga–As": 2.42}, "neighbours": {"Ga1, Ga9 and Ga10": "4 As at 2.42 to 2.43 Å [GaAs₄ tetrahedron]", "Ga2, Ga3, Ga4 and Ga5": "1 N at 2.06 to 2.08 Å and 3 As at 2.49 to 2.55 Å [GaNAs₃ tetrahedron, angles 100 to 118°]", "Ga6, Ga7 and Ga8": "4 As at 2.42 to 2.48 Å [GaAs₄ tetrahedron]", "As1, As4 and As5": "4 Ga at 2.42 to 2.43 Å", "As2, As3, As6 and As7": "4 Ga at 2.42 to 2.50 Å", "As8": "4 Ga at 2.42 to 2.55 Å", "N1 and N2": "4 Ga at 2.06 to 2.08 Å"}, "shortest_distances_of_other_pairs_Å": {"Ga–Ga": 3.37}, "lowest_mixture_of_other_formulas": [{"formula": "GaAs", "space_group": "F-43m", "share_of_atoms": 0.926, "formation_energy_eV_per_atom": -0.454, "structure_is_from": "the Materials Project"}, {"formula": "GaN", "space_group": "P6_3mc", "share_of_atoms": 0.074, "formation_energy_eV_per_atom": -0.653, "structure_is_from": "the Materials Project"}], "energy_above_that_mixture_meV_per_atom": 63}, "structure": {"cell": {"a": 11.838, "c": 28.997}, "sites": [["Ga", "3a", 0, 0, 0], ["Ga", "3a", 0, 0, 0.3213], ["Ga", "3a", 0, 0, 0.6545], ["Ga", "9b", 0.0952, 0.9048, 0.2267], ["Ga", "9b", 0.0951, 0.9049, 0.5591], ["Ga", "9b", 0.1112, 0.8888, 0.8888], ["Ga", "9b", 0.2229, 0.7771, 0.111], ["Ga", "9b", 0.2231, 0.7769, 0.4439], ["Ga", "9b", 0.2235, 0.7765, 0.7775], ["Ga", "18c", 0.001, 0.3337, 0.9995], ["As", "3a", 0, 0, 0.9166], ["As", "9b", 0.1096, 0.8904, 0.1412], ["As", "9b", 0.11, 0.89, 0.474], ["As", "9b", 0.1118, 0.8882, 0.8052], ["As", "9b", 0.2221, 0.7779, 0.6942], ["As", "9b", 0.2242, 0.7758, 0.3587], ["As", "9b", 0.2245, 0.7755, 0.0258], ["As", "18c", 0.0006, 0.3396, 0.9162], ["N", "3a", 0, 0, 0.2502], ["N", "3a", 0, 0, 0.5829]], "relaxed_in": "r²SCAN", "before_relaxation": {"source": "a calculated one from the Open Quantum Materials Database", "space_group": "R3m", "cell": {"a": 11.993, "c": 29.386}, "sites": [["Ga", "3a", 0, 0, 0], ["Ga", "3a", 0, 0, 0.321], ["Ga", "3a", 0, 0, 0.6545], ["Ga", "9b", 0.0952, 0.9048, 0.2265], ["Ga", "9b", 0.0951, 0.9049, 0.5592], ["Ga", "9b", 0.1113, 0.8887, 0.8889], ["Ga", "9b", 0.223, 0.777, 0.1109], ["Ga", "9b", 0.2229, 0.7771, 0.4438], ["Ga", "9b", 0.2235, 0.7765, 0.7774], ["Ga", "18c", 0.0011, 0.3341, 0.9993], ["As", "3a", 0, 0, 0.9166], ["As", "9b", 0.1099, 0.8901, 0.1412], ["As", "9b", 0.11, 0.89, 0.4742], ["As", "9b", 0.1118, 0.8882, 0.8053], ["As", "9b", 0.2219, 0.7781, 0.694], ["As", "9b", 0.2244, 0.7756, 0.3587], ["As", "9b", 0.2248, 0.7752, 0.0258], ["As", "18c", 0.0002, 0.3397, 0.9159], ["N", "3a", 0, 0, 0.25], ["N", "3a", 0, 0, 0.5832]]}}, "notes_on_the_results": {"notes": ["The states at the Fermi level are averaged over about 0.1 eV. The mesh of k-points doesn't resolve so few, so they and the Sommerfeld coefficient are only rough.", "Through its 3 to 4 As and 0 to 1 N, each Ga shares corners with 12 Ga (Ga–As/N–Ga 106 to 118°).", "No moments survive from a start with parallel spins.", "Any gap is under 0.05 eV, as the valence and conduction bands touch or nearly do. They are at most 0.04 eV apart.", "Its bands, in r²SCAN, touch or overlap only slightly, and that functional can close a real gap."]}, "run_times": {"relaxation_and_ground_state": ["The learned potential PET-MAD, first guess at the structure, which DFT may not use (54 atoms): 13 s on 4 vCPUs (AMD EPYC).", "r²SCAN single point, 4 runs (54 atoms): from 31 s (3×3×3 k-mesh, light settings) to 3.9 min (6×6×6 k-mesh) on 16 vCPUs (Intel Xeon), summing to 6.3 min.", "r²SCAN relaxation (54 atoms, 50 k-points, 5 steps): 1.7 min on 16 vCPUs (Intel Xeon).", "r²SCAN single point with band energies, 2 runs (54 atoms, 50 k-points): 88 s (bands at 3 k-points) and 2.9 min (bands at 32 k-points) on 16 vCPUs (Intel Xeon).", "Together these used 3.3 vCPU-hours."]}}